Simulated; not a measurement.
{"formula": "Ga2Te5", "space_group": "I4/m", "property": "effective masses", "method": {"name": "r²SCAN+rVV10 without spin–orbit coupling or phonons, as the bare bands' conductivity masses, averaged over each edge's carriers at 300 K", "program": "The DFT code and BoltzTraP2 26.3.1", "known_error": "In our tests against HSE06 with spin–orbit coupling, r²SCAN's mean masses were 8% off for the electrons of 12 semiconductors and 13% off for the holes of nine, which were mostly too light."}, "notes": ["A carrier's mass is the harmonic mean over directions.", "The distance to the next band is the least at one k-point, among the states within 0.1 eV of the edge.", "Spin–orbit coupling on its heavy atoms can change the masses markedly.", "Coordinates of k are in the reciprocal axes of the conventional cell.", "The remaining notes are on the crystal's structure and ground state.", "Without spin–orbit coupling, a narrow gap in r²SCAN+rVV10 of a compound of Sb, Te, Hg or Tl can be too wide as well as too narrow."], "caution": "The crystal's structure or ground state is in some doubt; see the notes after the results.", "values": {"electron_mass_mₑ": 0.22, "electron_masses_by_direction_mₑ": {"in the ab plane": 0.25, "along c": 0.17}, "electron_density_of_states_mass_mₑ": 0.56, "effective_density_of_conduction_states_at_300_K_per_cm3": 1.1e+19, "conduction_bottom_at": "near k = (0.5, 0.5, 0.24)", "distance_to_the_next_conduction_band_eV": 0.58, "hole_mass_mₑ": 0.49, "hole_masses_by_direction_mₑ": {"in the ab plane": 0.35, "along c": 2.3}, "hole_density_of_states_mass_mₑ": 2.5, "effective_density_of_valence_states_at_300_K_per_cm3": 1e+20, "valence_top_at": "zone-boundary point k = (0.5, 0.5, 0)", "distance_to_the_next_valence_band_eV": 0.26}, "structure": {"cell": {"a": 8.011, "c": 6.86}, "sites": [["Ga", "4d", 0, 0.5, 0.25], ["Te", "2a", 0, 0, 0], ["Te", "8h", 0.1851, 0.33, 0]], "relaxed_in": "r²SCAN+rVV10", "starting_structure": "a calculated one from the Materials Project"}, "ground_state": {"method": "r²SCAN+rVV10", "program": "dft", "energy_above_hull_meV_per_atom": 0, "magnetic_order": "none"}, "notes_on_the_results": {"notes": ["The remaining notes are on the crystal's structure and ground state.", "Only estimates put some other structures of this formula higher, so one may still be lower. They rest on stored DFT results in the DFT code's r²SCAN, shifted by a fit to the scale of the DFT code's r²SCAN+rVV10. Only the shift depends on structures that a learned potential relaxed."]}, "run_times": {"this_property": ["r²SCAN+rVV10 single point with band energies (7 atoms, 45 k-points, bands at 42 k-points): 13 s on 4 vCPUs (AMD EPYC).", "r²SCAN+rVV10 single point with band energies, 5 runs (7 atoms, 45 k-points): from 14 s (bands at 263 k-points) to 35 s (bands at 320 k-points) on 16 vCPUs, summing to 1.8 min.", "BoltzTraP2, band interpolation and Boltzmann transport (7 atoms, 5 bands, 804 irreducible k-points): 24 s on 4 vCPUs (Intel Xeon).", "Together these used 31 vCPU-minutes."]}}